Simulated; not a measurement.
{"formula": "SrBi2Se4", "space_group": "Cmcm", "property": "Bader charges", "method": {"name": "r²SCAN+rVV10, with Bader's analysis of the density", "program": "our DFT code", "known_error": "In our tests on over 100 crystals, our DFT code's and VASP's mean charges of an element differed by 0.01 e in the median, and by about 0.3 e at most, in perchlorates, where our DFT code's match a calculation with all the electrons."}, "notes": ["Sites are numbered by element in the order of the structure's list, and are given only where an element's atoms differ by 0.05 e or more.", "A Bader charge is not an oxidation state: in a salt it's usually smaller, and in an alloy it also counts how the atoms share the space.", "Our own script averages the atoms' charges, and gives any maximum of the density on a bond between two like atoms of a non-metal or metalloid to those atoms.", "The values leave out spin–orbit coupling.", "The remaining notes are on the crystal's structure and ground state.", "The ground state's two gaps alone don't show whether spin–orbit coupling has inverted the bands.", "Without spin–orbit coupling, the gap in r²SCAN+rVV10 of a compound of Pb, Bi or Po can be far wider than the real one, as it is in PbTe and Bi₂Te₃.", "With spin–orbit coupling a gap in r²SCAN+rVV10 is usually too narrow, unless the bands are inverted, so it needn't be nearer the real one than the gap without."], "values": {"mean_charges_e": {"Sr": 1.53, "Bi": 1.2, "Se": -0.98}, "charges_of_unlike_sites_e": {"Se1": -0.94, "Se2": -1.05, "Se3": -0.97}, "mean_basin_volumes_Å3": {"Sr": 20.1, "Bi": 23.4, "Se": 34.5}}, "structure": {"cell": {"a": 4.18, "b": 13.761, "c": 14.245}, "sites": [["Sr", "4c", 0, 0.1133, 0.25], ["Bi", "8f", 0, 0.3656, 0.0713], ["Se", "4a", 0, 0, 0], ["Se", "4c", 0, 0.4545, 0.25], ["Se", "8f", 0, 0.2732, 0.6183]], "relaxed_in": "r²SCAN+rVV10", "starting_structure": "a calculated one from the Alexandria database"}, "ground_state": {"method": "r²SCAN+rVV10", "program": "our DFT code", "energy_above_hull_meV_per_atom": 34, "magnetic_order": "none"}, "run_times": {"this_property": ["Our DFT code, r²SCAN+rVV10 single point with Bader charges (14 atoms, 96 k-points): 51 s on 4 vCPUs (AMD EPYC)."]}}